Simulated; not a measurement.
{"conductor": "PtAl2 (fluorite)", "space_group": "Fm-3m (225)", "shape": "a free-standing (100) film with both faces ending in Al", "atoms_in_the_bare_cut's_repeat": "Al8Pt3", "nominal_thickness_nm_at_r²SCAN's_lattice": 1.08, "series": ["The (100) films of PtAl2 (fluorite) with both faces ending in Al", "Conductors' bare films of about 1.15 nm in thickness"], "about": "The ballistic conductance counts the channels that are open along the current, with the atoms at rest. It's the most that this perfect periodic structure could pass, with ideal contacts, and isn't a resistivity: a real line conducts far less once it's longer than a mean free path, and roughness can scatter its surface's states most.", "method": "Plane-wave PAW DFT in VASP, in r²SCAN, PBEsol, RPBE and PBEsol+SOC, at 450 eV, with the datasets Al and Pt, about 15 Å of vacuum and no dipole correction. The structure is r²SCAN's, and in PBEsol and RPBE it's scaled evenly to that method's own bulk volume, without being relaxed again. PBEsol+SOC adds spin–orbit coupling to PBEsol's converged potential, without further self-consistency. The self-consistent run, which gives the work function, has a Gaussian smearing of 0.06 eV, and k-points that span 60 Å or more. In its fixed potential we took the bands and their slopes at 498 k-points in r²SCAN, on a mesh that is 3 times as fine near the Fermi level. Our own script then continued each level linearly across its cell of that mesh, found the chemical potential at 300 K, and averaged the number of open channels over the electrons' energies. The bulk's values are calculated likewise, along the same direction. The nominal thickness is that of a layer that holds the conductor's atoms at the bulk's mean volume for an atom. The excess energy is at 0 K, over as much of the bulk crystal as its atoms make, with the rest as Al metal. That is a lower bound, as the conductor may form a richer compound before it can stand beside that element. 1 fΩ m² is 10⁻¹⁵ Ω m², and one quantum is 77.5 µS.", "structure_found_by": "It's a flat cut through the crystal. It keeps r²SCAN's bulk lattice along its plane, in the shortest repeat. PBEsol relaxed all its atoms, both as cut and from a shaken start with no symmetry. The shaken one ended no lower, to within 5 meV, so r²SCAN then relaxed the other. Longer repeats and other packings weren't searched, so it needn't be the lowest form, and a real film might reconstruct or break up. r²SCAN's relaxation has 0.1 eV of smearing, and k-points that span 40 Å or more. With those it also tried a start with parallel moments and one with mixed signs. No moment of 0.1 μB stayed that lowers the cell by 3 meV, so the final runs start with no spin.", "tests": "Our sums gave free electrons' exact conductance within 1% in one, two and three dimensions, but they can miscount at a node or a small gap, usually upwards, unless the mesh there is very fine. Several metals' bulk conductances are within about 1% of those that a second code, our DFT code, gave by another method, and CoSi's and CuAl2's within 3%. A finer mesh moved most tested bulks' by at most about 1%. In seven films, of Cu, Ru, Mo, NiAl, MoP, CoSi and NbAs, a cutoff of 600 eV, 5 Å more vacuum, denser k-points or a finer mesh for the bands moved r²SCAN's conductance by at most 1.1%, its excess energy by 0.4% and its work function by 0.03 eV (0.7%). ", "lab_check": "The conductance hasn't been checked against measurements. The work functions missed our check, on 24 clean faces of ten elements, in films of 1.5 nm or more, against Derry, Kern and Worth's recommended values (as arXiv:1902.07811 quotes them). On average r²SCAN's were 0.28 eV (5.9%) off, PBEsol's 0.20 eV (4.2%) and RPBE's 0.41 eV (8.7%), mostly too low, where our mark was 5%. Their changes between faces were 38 to 43% off, against a mark of 35%, though about 89% had the right sign.", "results": {"r²SCAN": {"ballistic_conductance_along": {"[011]": {"in_quanta_of_2e2_over_h_per_nm_of_width": 9.9, "per_area_of_the_cross_section_per_fOhm_m2": 0.709, "the_bulk's_per_fOhm_m2": 0.89, "over_the_bulk's": 0.796, "quanta_with_the_chemical_potential_shifted_by_eV": {"-0.2": 10.4, "-0.1": 10.5, "+0.1": 8.5, "+0.2": 8.89}, "conductivity_over_the_bulk's_if_all_states_had_one_lifetime": 0.647}, "[001]": {"in_quanta_of_2e2_over_h_per_nm_of_width": 10.4, "per_area_of_the_cross_section_per_fOhm_m2": 0.745, "the_bulk's_per_fOhm_m2": 0.921, "over_the_bulk's": 0.809, "quanta_with_the_chemical_potential_shifted_by_eV": {"-0.2": 11.0, "-0.1": 11.0, "+0.1": 9.22, "+0.2": 10.0}, "conductivity_over_the_bulk's_if_all_states_had_one_lifetime": 0.647}}, "density_of_states_at_the_chemical_potential_per_eV_and_atom_of_the_conductor": 0.501, "the_bulk's_density_of_states": 0.376, "work_function_eV": 3.97, "excess_energy_eV_per_atom": 0.281, "excess_energy_per_nominal_surface_J_m2": 1.42}, "PBEsol": {"lengths_scaled_by": 0.9993, "ballistic_conductance_along": {"[011]": {"in_quanta_of_2e2_over_h_per_nm_of_width": 9.87, "per_area_of_the_cross_section_per_fOhm_m2": 0.707, "the_bulk's_per_fOhm_m2": 0.89, "over_the_bulk's": 0.795, "quanta_with_the_chemical_potential_shifted_by_eV": {"-0.2": 10.3, "-0.1": 10.4, "+0.1": 8.91, "+0.2": 9.64}, "conductivity_over_the_bulk's_if_all_states_had_one_lifetime": 0.656}, "[001]": {"in_quanta_of_2e2_over_h_per_nm_of_width": 10.5, "per_area_of_the_cross_section_per_fOhm_m2": 0.753, "the_bulk's_per_fOhm_m2": 0.922, "over_the_bulk's": 0.817, "quanta_with_the_chemical_potential_shifted_by_eV": {"-0.2": 11.0, "-0.1": 11.0, "+0.1": 9.66, "+0.2": 10.8}, "conductivity_over_the_bulk's_if_all_states_had_one_lifetime": 0.656}}, "density_of_states_at_the_chemical_potential_per_eV_and_atom_of_the_conductor": 0.51, "the_bulk's_density_of_states": 0.392, "work_function_eV": 3.98, "excess_energy_eV_per_atom": 0.287, "excess_energy_per_nominal_surface_J_m2": 1.45}, "RPBE": {"lengths_scaled_by": 1.0129, "ballistic_conductance_along": {"[011]": {"in_quanta_of_2e2_over_h_per_nm_of_width": 9.79, "per_area_of_the_cross_section_per_fOhm_m2": 0.692, "the_bulk's_per_fOhm_m2": 0.865, "over_the_bulk's": 0.8, "quanta_with_the_chemical_potential_shifted_by_eV": {"-0.2": 10.2, "-0.1": 10.3, "+0.1": 9.27, "+0.2": 10.1}, "conductivity_over_the_bulk's_if_all_states_had_one_lifetime": 0.662}, "[001]": {"in_quanta_of_2e2_over_h_per_nm_of_width": 10.4, "per_area_of_the_cross_section_per_fOhm_m2": 0.734, "the_bulk's_per_fOhm_m2": 0.899, "over_the_bulk's": 0.817, "quanta_with_the_chemical_potential_shifted_by_eV": {"-0.2": 10.8, "-0.1": 10.9, "+0.1": 10.0, "+0.2": 11.3}, "conductivity_over_the_bulk's_if_all_states_had_one_lifetime": 0.662}}, "density_of_states_at_the_chemical_potential_per_eV_and_atom_of_the_conductor": 0.522, "the_bulk's_density_of_states": 0.403, "work_function_eV": 3.84, "excess_energy_eV_per_atom": 0.252, "excess_energy_per_nominal_surface_J_m2": 1.24}, "PBEsol+SOC": {"lengths_scaled_by": 0.9993, "ballistic_conductance_along": {"[011]": {"in_quanta_of_2e2_over_h_per_nm_of_width": 7.13, "per_area_of_the_cross_section_per_fOhm_m2": 0.511, "the_bulk's_per_fOhm_m2": 0.857, "over_the_bulk's": 0.597, "quanta_with_the_chemical_potential_shifted_by_eV": {"-0.2": 8.36, "-0.1": 9.03, "+0.1": 7.96, "+0.2": 8.53}, "conductivity_over_the_bulk's_if_all_states_had_one_lifetime": 0.433}, "[001]": {"in_quanta_of_2e2_over_h_per_nm_of_width": 7.36, "per_area_of_the_cross_section_per_fOhm_m2": 0.528, "the_bulk's_per_fOhm_m2": 0.869, "over_the_bulk's": 0.607, "quanta_with_the_chemical_potential_shifted_by_eV": {"-0.2": 8.45, "-0.1": 9.3, "+0.1": 8.44, "+0.2": 9.49}, "conductivity_over_the_bulk's_if_all_states_had_one_lifetime": 0.433}}, "density_of_states_at_the_chemical_potential_per_eV_and_atom_of_the_conductor": 0.374, "the_bulk's_density_of_states": 0.395}}, "agreement_on_the_conductance_per_area": {"[011]": {"range_across_methods_as_percent_of_their_mean": 30, "it_is": "below the bulk's in every method"}, "[001]": {"range_across_methods_as_percent_of_their_mean": 33, "it_is": "below the bulk's in every method"}}, "inside_the_film": {"about": "In r²SCAN. The shares of the conductance along [011] weigh each state by its projections on the atoms' spheres, which favour d orbitals.", "layers": 7, "spacings_of_the_top_layers_in_the_bulk_and_here_A": [[1.475, 1.294], [1.475, 1.577], [1.475, 1.477]], "percent_of_the_conductance_by_layer_from_the_top": [["Al2", 9.8], ["Pt", 20.1], ["Al2", 8.7], ["Pt", 22.6], ["Al2", 8.7], ["Pt", 20.1], ["Al2", 9.8]]}, "structure_in_r²SCAN": {"repeat_A": [[4.172, 0.0, 0.0], [0.0, 4.172, 0.0]], "currents'_directions": {"[011]": [1.0, 0.0, 0.0], "[001]": [0.707, 0.707, 0.0]}, "atoms_A": [["Al", 2.086, 0.0, 7.601], ["Al", 4.172, 2.086, 7.601], ["Pt", 4.172, 0.0, 8.896], ["Al", 4.172, 2.086, 10.473], ["Al", 2.086, 0.0, 10.473], ["Pt", 2.086, 2.086, 11.95], ["Al", 2.086, 0.0, 13.427], ["Al", 4.172, 2.086, 13.427], ["Pt", 4.172, 0.0, 15.004], ["Al", 4.172, 2.086, 16.299], ["Al", 2.086, 0.0, 16.299]]}, "run_times": ["r²SCAN relaxation of a bulk crystal, in VASP, 4 runs (1 to 3 atoms): 12 to 54 s each on 16 vCPUs (AMD EPYC, Intel Xeon).", "r²SCAN bands of a bulk crystal, in VASP (3 atoms): 103 s on 32 vCPUs (Intel Xeon).", "PBEsol relaxation of a bulk crystal, in VASP, 4 runs (1 to 3 atoms): 6 to 24 s each on 16 vCPUs (AMD EPYC, Intel Xeon).", "PBEsol bands of a bulk crystal, in VASP (3 atoms): 41 s on 32 vCPUs (AMD EPYC).", "RPBE relaxation of a bulk crystal, in VASP, 4 runs (1 to 3 atoms): 6 to 19 s each on 16 vCPUs (AMD EPYC, Intel Xeon).", "RPBE bands of a bulk crystal, in VASP (3 atoms): 67 s on 32 vCPUs (AMD EPYC).", "PBEsol bands with spin–orbit coupling of a bulk crystal, in VASP (3 atoms): 295 s on 32 vCPUs (Intel Xeon).", "PBEsol relaxation of a film, in VASP, 2 runs (11 atoms): 141 to 192 s each on 16 vCPUs (AMD EPYC).", "r²SCAN relaxation of a film, in VASP (11 atoms): 235 s on 16 vCPUs (Intel Xeon).", "r²SCAN single point of a film, in VASP, 2 runs (11 atoms): 235 to 406 s each on 16 vCPUs (AMD EPYC, Intel Xeon).", "r²SCAN bands of a film, in VASP (11 atoms): 2,256 s on 16 vCPUs (Intel Xeon).", "r²SCAN single point of a bulk crystal, in VASP, 2 runs (1 to 3 atoms): 20 to 68 s each on 16 vCPUs (AMD EPYC, Intel Xeon).", "PBEsol bands of a film, in VASP (11 atoms): 1,312 s on 16 vCPUs (AMD EPYC).", "PBEsol single point of a bulk crystal, in VASP, 2 runs (1 to 3 atoms): 5 to 23 s each on 16 vCPUs (AMD EPYC, Intel Xeon).", "RPBE bands of a film, in VASP (11 atoms): 1,343 s on 16 vCPUs (AMD EPYC).", "RPBE single point of a bulk crystal, in VASP, 2 runs (1 to 3 atoms): 37 s each on 16 vCPUs (AMD EPYC).", "PBEsol bands with spin–orbit coupling of a film, in VASP (11 atoms): 7,972 s on 16 vCPUs (AMD EPYC)."]}